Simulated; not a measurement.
{"formula": "NpTe2", "space_group": "P4/nmm", "property": "phonon-limited electrical resistivity", "method": {"name": "An attempt at harmonic phonons and their coupling to each spin's electrons by linear response in PBEsol, without spin–orbit coupling, and then at the Boltzmann equation with the spins held as they came out, whose result our own script scales to the converged plasma energies", "program": "dft", "known_error": "It leaves out magnons and disorder of the spins, and in our tests it gave 0.24 to 0.79 times the measured resistivities of seven magnets that are ordered at 300 K, and Fe's current a polarisation of 21%, against 77% measured in a film (arXiv:2412.20531), but no crystal in those tests has f electrons among its bands. Those runs had passed the checks that this one failed."}, "notes": ["Magnons and disorder of the spins are left out. They add to the resistivity and mix the two spins' currents, the more so the nearer the ordering temperature is, which isn't calculated here. PBEsol treats the f electrons of Np as ordinary band electrons, which is wrong where they are nearly localised. Spin–orbit coupling, which mixes the spins, is left out too, and may matter with Np.", "The second relaxation and the linear response have no dispersion forces.", "These numbers are for spins that are held in order, which can itself make directions differ. If the real crystal orders only below 300 K, or not at all, then at 300 K its current isn't polarised, and any disordered moments may scatter more than the phonons do.", "It's in PBEsol since we don't run r²SCAN's linear response on magnets.", "The remaining notes are on the crystal's structure and ground state.", "A partly filled 5f shell has several states in r²SCAN, and a calculation can end in one that is up to 0.1 eV per atom above the lowest, with another gap and another ranking of the magnetic orders. In our tests, r²SCAN's volumes for metals with moments on uranium, plutonium or americium ran from 6% too small to 15% too large.", "The ground state's moments on neptunium are the spins alone, without the orbital moments that spin–orbit coupling brings. The real moments on neptunium, and their order, may be quite different, and in many such metals they vanish.", "DFT can miss strong correlation in the 5f bands of neptunium, so the real states at the Fermi level may be quite different.", "r²SCAN+rVV10 can give a metal moments that are too large, or that the real one lacks, and can choose the wrong order."], "caution": "Some of these results are doubtful; see the notes after them.", "values": {"resistivity_300K_microohm_cm": null}, "structure": {"origin_choice": 2, "cell": {"a": 4.472, "c": 8.99}, "sites": [["Np", "2c", 0.25, 0.25, 0.2716], ["Te", "2a", 0.75, 0.25, 0], ["Te", "2c", 0.25, 0.25, 0.6336]], "relaxed_in": "r²SCAN+rVV10", "starting_structure": "a calculated one from the Materials Project"}, "ground_state": {"method": "r²SCAN+rVV10", "program": "dft", "energy_above_hull_meV_per_atom": 0, "magnetic_order": "ferromagnetic", "kind_of_order_is_decided_in_this_method": false}, "notes_on_the_results": {"notes": ["No value is given. Its Fermi surface has features that are too fine for the mesh. There were 2 runs, in which the phonons' mesh, the k-points and the Fermi surface's mesh stood for supercells of the following widths. At 12, 37 and 98 Å, the Fermi surface wasn't well resolved. At 12, 37 and 147 Å, the run lacked the memory.", "The run's numbers follow all the same. They may be far off.", "The DFT code relaxed the crystal again in PBEsol, starting from the ground state's magnetic order, where its volume is 8.5% smaller. The moments within its atoms' spheres are 1% below the ground state's, and its net moment is 3.99 μB per formula unit, against the ground state's 3.99. Linear response gave its harmonic phonons and their coupling to each spin's electrons, on a mesh that stands for a supercell 12 Å wide.", "With the spins held as they came out, the Boltzmann equation gives a perfect crystal 58.1 μΩ cm from phonons at 300 K, as the inverse of its mean conductivity. It is 41.9 along a, 39.1 along b and 463 along c. The mean free path, weighted by the current, is 6.56 nm.", "Carriers, in PBEsol: those of the majority spin have a plasma energy of 0.89 eV and 3.41 states per eV per atom, with λ = 0.29 and λ_tr = 0.34. Those of the minority have a plasma energy of 3.43 eV and 0.083 states per eV per atom, with λ = 0.51 and λ_tr = 0.77. λ_tr counts each collision by how much it turns the current.", "By Ziman's formula, each spin's conductivity goes as its plasma energy squared over λ_tr. If only phonons scatter, and no collision flips a spin, the current's spin polarisation is then −74% in the mean over directions, and runs from −81% to +90% with the direction.", "By Drude's formula, the resistivity is scaled from the plasma energies on the Fermi surface's mesh to the converged ones. On half as many points along each axis of that mesh, it differs by up to 45%. For a spin that carries much of the current, the density of states on the mesh for the Fermi surface is 13% above the converged one, so λ is probably about as much too high. These numbers are from the run at 12, 37 and 98 Å. At q = (0, 0, 0.5), q = (0, 0.25, 0), q = (0, 0.25, 0.5), q = (0.5, 0, 0.5), q = (0.5, 0.25, 0) and q = (0.5, 0.25, 0.5) in the reciprocal axes of the cell that is given, where a distortion would double the magnetic cell, the phonons are merely interpolated, so an instability there could be missed.", "The remaining notes are on the crystal's structure and ground state.", "The magnetic order is undecided, since an order that lay near or below parallel spins in rougher runs has no final run on this structure.", "A distortion to a lower symmetry strains the crystal by up to 0.7%, which is averaged out in the structure that is given."]}, "run_times": {"this_property": ["PBEsol single point (12 atoms, 24 k-points, spin-polarised): 3.1 min on 4 vCPUs (AMD EPYC).", "PBEsol single point (12 atoms, 256 k-points, spin-polarised): 66 s on 16 vCPUs (AMD EPYC).", "PBEsol relaxation (12 atoms, 108 k-points, spin-polarised, 6 steps): 2.2 min on 16 vCPUs (AMD EPYC).", "PBEsol DFPT electron–phonon coupling with its ground state and Boltzmann resistivity (12 atoms, 108 k-points, 4-point q-mesh, 2,048-point fine k- and q-mesh, spin-polarised): 52 min on 60 vCPUs (Intel Xeon).", "PBEsol DFPT electron–phonon coupling with its ground state and Boltzmann resistivity, out of memory (12 atoms, 108 k-points, 4-point q-mesh, spin-polarised): 40 min on 60 vCPUs (Intel Xeon).", "Together these used 93 vCPU-hours."]}}